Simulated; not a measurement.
{"formula": "Ti2Fe2Rh2InGa", "space_group": "P-4m2", "property": "magnetocrystalline anisotropy and orbital moments", "method": {"name": "r²SCAN with spin–orbit coupling, in the projected form, by second variation, summed by tetrahedra, without the spins' canting", "program": "dft", "known_error": "On 20 ferromagnetic metals in our tests, given their measured structures and orders, it had the measured easy direction for 16 and the anisotropy constant within a factor of two for 10, but another order can reverse its sign. r²SCAN has no unique form for spins that can tilt. On 60 random magnets with small cells, in the DFT code but with smearing, older PAW data and coarser k-meshes, the spin–orbit part in its multicollinear form, which we trust less, differed from the projected form's by a median of 21%, and had the other sign for 6."}, "notes": ["In the calculated order, spins are opposed in all of the Fe–Fe pairs at 4.24 Å and in none at 4.36 Å. The real crystal's pattern can be another.", "The anisotropy is for 0 K, and includes the dipolar energy. We haven't tested the orbital moments against measurements.", "The remaining notes are on the crystal's structure and ground state.", "r²SCAN puts the magnetic metals Cr, Fe and Co too low in energy beside many of their compounds, so one that has been made can seem unstable, most of all where that element is among its competing phases.", "r²SCAN can give a metal moments that are too large, or that the real one lacks, and can choose the wrong order."], "caution": "Some of these results are doubtful; see the notes after them.", "structure": {"cell": {"a": 4.361, "c": 6.084}, "sites": [["Ti", "1a", 0, 0, 0], ["Ti", "1c", 0.5, 0.5, 0.5], ["Fe", "2g", 0, 0.5, 0.2613], ["Rh", "2g", 0, 0.5, 0.7321], ["In", "1b", 0.5, 0.5, 0], ["Ga", "1d", 0, 0, 0.5]], "relaxed_in": "r²SCAN", "starting_structure": "a calculated one from the Open Quantum Materials Database"}, "values": {"anisotropy_constant_MJ_per_m3": -0.14, "anisotropy_energy_meV_per_magnetic_atom": -0.049, "easy_plane_at_right_angles_to": "c", "direction_is_clear_of_the_k_point_error": true, "orbital_moments_μB": {"spins along c": {"Fe": 0.055, "Rh": 0.014}, "spins along a": {"Fe": 0.056, "Rh": 0.005}}}, "ground_state": {"method": "r²SCAN", "program": "dft", "energy_above_hull_meV_per_atom": 97, "magnetic_order": "antiferromagnetic"}, "notes_on_the_results": {"notes": ["Spin–orbit coupling is added to the collinear state by second variation. In r²SCAN the spin moments within atomic spheres are Fe ±2.55, Rh ±0.15 μB.", "The spins lie in the plane at right angles to c. Along c they cost 0.049 meV per magnetic atom more, so K = −0.137 MJ/m³, to within about 0.046 from the k-points and how they are summed.", "In meV per magnetic atom, the energy along a less that along c is made of −0.0264 from spin–orbit coupling in second variation with smearing, −0.0028 from removing the smearing and −0.0203 from the dipolar fields between the atoms (without a sample's shape). Half the change in each element's spin–orbit energy is Ti +0.0082, Fe +0.0666, Rh −0.1520, In +0.0491, Ga +0.0046. That splits what two elements cause together equally between them, and would add up to the first part if second order were exact.", "Orbital moments are means over a site's atoms, projected on orthogonalised (Löwdin) atomic orbitals, in second variation, and positive where parallel to the atom's spin.", "The elements' parts nearly cancel, so second variation may be far off a self-consistent result.", "The dipolar part is summed over the spin density of the run without spin–orbit coupling. It leaves out each atom's field on itself, taking an atom to be all the points that lie nearest to it. With touching spheres as the atoms, it would be −0.0196 meV per magnetic atom, in place of −0.0203.", "In its projected form, r²SCAN sees the spin density only along the direction that is being tested, so a tilt of the spins away from that direction has no exchange field. Symmetry lets the spins cant when they lie along some of these directions. The projected form leaves out the energy of that canting, which can exceed the whole anisotropy, and reverse its sign.", "The finest k-mesh has 3,456 points. The directions' energies are summed on it by tetrahedra, which have no smearing but converge more slowly with the k-mesh. The density, the spin and orbital moments and the elements' shares have a Gaussian smearing of 0.1 eV. The PAW data and the cutoff, of 561 eV, are the defaults of the DFT code."]}, "run_times": {"this_property": ["r²SCAN single point (8 atoms, 432 k-points, spin-polarised): 76 s on 4 vCPUs (Intel Xeon).", "NumPy and SciPy, dipolar sum over the spin density: 6 s on 4 vCPUs (Intel Xeon).", "r²SCAN single point with force-theorem magnetic anisotropy, continued from the converged state (8 atoms, 432 k-points, 3,456-point k-mesh for the non-self-consistent bands, spin-polarised): 9.7 min on 4 vCPUs (Intel Xeon).", "Together these used 44 vCPU-minutes."]}}